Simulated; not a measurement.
{"formula": "Sc2Rh2Zn", "space_group": "Immm", "property": "relaxed structure and formation energy", "method": {"name": "r²SCAN", "program": "dft", "known_error": "On alloys and other crystals with few anions or none in our tests, it missed measured formation enthalpies by 0.05 eV per atom and volumes by 1.5% on average. Its competing phases and elements may have used any of our builds. Put on one zero, their energies agreed within 0.13 meV per atom in nine of ten, but about one magnetic run in fifty ended in another state."}, "notes": ["A learned potential took the relaxation's first steps, and DFT finished it. No distortion of lower symmetry was looked for, except any that an order of spins or orbitals brings, so the crystal may be unstable against one.", "The hull is built from a list of measured and predicted phases of these elements, in the same method. Most of those were relaxed by a learned potential and then loosely by DFT, which in a few left the potential's cell as it was.", "In our tests the cohesive energies of 22 transition metals missed by 0.4 eV per atom on average, and a compound carries its elements' errors in proportion.", "The states at the Fermi level are averaged over about 0.1 eV.", "The formation energy is relative to hcp Sc (ferromagnetic in r²SCAN, unlike the real metal; the moments lower that metal by about 40 meV per Sc atom), fcc Rh and hcp Zn.", "Our list of phases has no other structure of this formula, so none was compared."], "values": {"formation_energy_eV_per_atom": -0.819, "energy_above_hull_meV_per_atom": 95, "cohesive_energy_eV_per_atom": 4.9, "band_gap_eV": 0.0, "states_at_fermi_level_per_eV_per_atom": 0.52, "unenhanced_sommerfeld_coefficient_mJ_per_K2_per_mol_of_atoms": 1.23, "density_g_per_cm3": 6.95, "volume_Å3_per_atom": 17.27, "magnetic_order": "none", "dimensions_of_bonding": 3, "is_polar": false, "nearest_neighbours_Å": {"Rh–Zn": 2.52, "Sc–Rh": 2.69}, "neighbours": {"Sc": "6 Rh (2 at 2.69 and 4 at 2.86 Å), 4 Zn (2 at 3.01 and 2 at 3.22 Å) and 5 Sc (1 at 3.06 and 4 at 3.55 Å)", "Rh": "2 Zn at 2.52 Å, 2 Rh at 2.65 and 3.02 Å and 6 Sc (2 at 2.69 and 4 at 2.86 Å)", "Zn": "4 Rh at 2.52 Å and 8 Sc (4 at 3.01 and 4 at 3.22 Å)"}, "lowest_mixture_of_other_formulas": [{"formula": "ScRh", "space_group": "Pm-3m", "share_of_atoms": 0.7, "formation_energy_eV_per_atom": -1.075, "structure_is_from": "the Materials Project"}, {"formula": "ScRhZn4", "space_group": "F-43m", "share_of_atoms": 0.3, "formation_energy_eV_per_atom": -0.537, "structure_is_from": "Alexandria"}], "energy_above_that_mixture_meV_per_atom": 95}, "structure": {"cell": {"a": 4.048, "b": 5.667, "c": 7.527}, "sites": [["Sc", "4i", 0, 0, 0.2965], ["Rh", "4g", 0, 0.2663, 0], ["Zn", "2b", 0, 0.5, 0.5]], "relaxed_in": "r²SCAN", "before_relaxation": {"source": "a calculated one from the Alexandria database", "space_group": "Immm", "cell": {"a": 4.098, "b": 5.702, "c": 7.543}, "sites": [["Sc", "4i", 0, 0, 0.2962], ["Rh", "4g", 0, 0.2674, 0], ["Zn", "2b", 0, 0.5, 0.5]]}}, "notes_on_the_results": {"notes": ["No lower state came from starting with parallel or opposed spins."]}, "run_times": {"relaxation_and_ground_state": ["The learned potential PET-MAD, first guess at the structure, which DFT may not use (5 atoms): 18 s on 4 vCPUs (Intel Xeon).", "r²SCAN single point, 10 runs: from 7 s (5 atoms, 500 k-points, light settings) to 25 s (10 atoms, 250 k-points, spin-polarised, light settings) on 4 vCPUs (Intel Xeon), summing to 2.8 min.", "r²SCAN single point, 2 runs (10 atoms, 250 k-points, spin-polarised, light settings): 12 to 16 s each on 16 vCPUs (Intel Xeon).", "r²SCAN relaxation (5 atoms, 576 k-points, 6 steps): 19 s on 4 vCPUs (Intel Xeon).", "r²SCAN relaxation (5 atoms, 1,152 k-points, 4 steps): 11 s on 16 vCPUs (Intel Xeon).", "r²SCAN single point with band energies (5 atoms, 576 k-points, bands at 398 k-points): 25 s on 4 vCPUs (Intel Xeon).", "Together these used 26 vCPU-minutes."]}}